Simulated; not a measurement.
{"formula": "TiS3", "space_group": "P2_1/m", "property": "the optical frequencies, with the atoms that move in each", "method": {"name": "lattice dynamics at Γ, starting from the crystal as relaxed in OFR2", "program": "VASP 6.6.1", "run_in": "OFR2", "as_run": ["VASP calculated the vibrations at Γ from displacements in OFR2, for the relaxed crystal."], "in_general": "The harmonic frequencies at the zone centre of the primitive cell are calculated in the ground state's own method and magnetic order, for a metal or an insulator. They leave out the longitudinal shift, anharmonicity and the rest of the zone, so they can't show that a crystal is stable. Against 15 or more crystals' measurements, r²SCAN's and HSE06's highest frequency was typically 2 or 3% off, more if soft. Our DFT code gives the force constants, or VASP the forces on displaced atoms, from which our own scripts take them. The scripts impose the crystal's symmetry and the acoustic sum rule, and find the modes."}, "notes": ["VASP calculated the vibrations at Γ from displacements in OFR2, for the relaxed crystal."], "values": {"lowest_optical_vibration_at_Γ_in_cm⁻¹": 83, "highest_vibration_at_Γ_without_the_longitudinal_shift_in_cm⁻¹": 547}, "structure": {"cell": {"a": 4.976, "b": 3.387, "c": 8.893, "beta": 97.52}, "sites": [["Ti", "2e", 0.2149, 0.25, 0.3491], ["S", "2e", 0.0314, 0.25, 0.8193], ["S", "2e", 0.6203, 0.25, 0.8208], ["S", "2e", 0.7381, 0.25, 0.4501]], "relaxed_in": "OFR2", "starting_structure": "a measured one from the Crystallography Open Database"}, "notes_on_the_results": {"notes": ["Optical vibrations at Γ in cm⁻¹, each with the element that has the largest share of its kinetic energy: 83 (92% S), 87 (100% S), 94 (100% S), 97 (93% S), 116 (71% S), 123 (62% S), 171 (72% S), 208 (99% S), 214 (100% S), 216 (98% S), 269 (68% Ti), 274 (66% Ti), 292 (92% S), 295 (86% S), 300 (79% S), 306 (55% S), 329 (58% Ti), 368 (52% S), 399 (50% S), 542 (97% S), 547 (97% S). In a polar crystal these are the transverse frequencies.", "Each element's frequency in cm⁻¹, if one of its atoms moved in every primitive cell, all in step, with the other atoms held, as a root mean square over sites and directions: Ti 266 and S 269. That leaves out the forces between an atom and its own copies, the nearest 3.4 Å away, so an atom that moved alone could be far faster. The root mean square of all the frequencies at Γ, with the three acoustic ones as zero, is 268 cm⁻¹."]}, "run_times": {"this_calculation": ["VASP, OFR2 forces in one displaced cell for Γ phonons, 16 runs (8 atoms, 288 k-points): 1.8 to 3.5 min each on 16 vCPUs (AMD EPYC), summing to 43 min."]}}